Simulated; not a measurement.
{"material": "amorphous SiO₂/largely crystalline HfO₂ with an oxide layer of 50% C and 50% Sr", "family": "dipole layers between amorphous silica and largely crystalline hafnia", "design": {"dopant": "C", "codopant": "Sr", "share": 50}, "added_cations_1e14_per_cm2": {"C": 3.63, "Sr": 3.63}, "method": "Learned potentials made this structure. NEP89 quenched the two films, and PET-MAD relaxed them, and then, with every mass set to 25 u, melted the middle of the stack at 5000 K, held it at 3200 K for 4.5 ps, cooled it to 1400 K in 9 ps and then to 100 K, and relaxed it. r²SCAN at 500 eV (PAW, Γ point, dipole correction) then relaxed it for up to 12 steps, towards 0.12 eV/Å. Atoms tagged 0 stayed where the potentials put them, and those tagged 2 moved as one body. The undoped stacks' and crystalline oxides' values were calculated beforehand in the DFT code, with the same PAW files. A threshold shift is the vacuum step of a blank, which is the same stack with a layer of HfO₂, less this stack's. In trials with C alone, no chain of bonds joined the silica to the hafnia in 12 of 16 cells. The shift of such a cell is that of two separate faces with the oxide between them, and not of a bonded gate stack. About half of the carbon was free CO₂.", "check_against_measurements": "This method missed its check: for six elements, differences between mean shifts were 0.32 V off, where 0.25 was allowed and predicting no change gives 0.44. That supports a large change's direction, and not its size. The other quantities are unchecked. No measured shift was compared for C. Measured with Sr alone, in other stacks: the most negative of five caps of unknown dose (Kirsch et al., Applied Physics Letters, 2008), whose shifts were 0.25 to 0.6 V in size (Sivasubramani et al., VLSI Symposium 2007).", "limits": "There is no silicon channel, gate metal or fixed charge, and the layer was put at the interface by hand. The potentials have no explicit long-range electrostatics. PET-MAD's energies favour large dipoles more than r²SCAN's do, so it probably exaggerates differences between layers. The slab's free faces can set its gap. The melt's height is fixed by an assumed volume for each oxide, which the added thickness mostly repeats.", "note": "This is one small glass. Its step scatters from glass to glass by 0.6 to 1.2 V, depending on the layer, so only the mean of many is a prediction. A state's shares are as the DFT code divides it among the atoms, and another division would give other shares.", "zero_of_the_shifts": "The blank only adds HfO₂ to HfO₂, which should shift nothing, yet its vacuum step lies 0.26 ± 0.05 V from that of the stack with no layer, for an unknown cause. So the zero of these shifts is unsure by about that much, and those from the blank were mostly more negative than the measured ones.", "threshold_shift_of_all_cells_V": {"mean": -0.908, "standard_error": 0.102, "cells": 125, "mean_from_the_stack_with_no_layer": -0.639}, "r2SCAN": {"vacuum_step_hafnia_less_silica_eV": -0.213, "slab_gap_eV": 3.918, "highest_filled_state_shares": {"Si": 0.0, "O": 0.96, "Hf": 0.01, "Sr": 0.01, "C": 0.03}, "lowest_empty_state_shares": {"Si": 0.19, "O": 0.69, "Hf": 0.05, "Sr": 0.04, "C": 0.03}, "threshold_shift_V": -1.879, "largest_force_left_eV_per_angstrom": 0.615, "dopants": {"C": {"effective_coordination_number": 2.44, "oxygen_bond_angstrom": 1.223, "share_of_its_oxygens_on_Si": 0.0, "share_of_its_oxygens_on_Hf": 0.4}, "Sr": {"effective_coordination_number": 5.4, "oxygen_bond_angstrom": 2.552, "share_of_its_oxygens_on_Si": 0.29, "share_of_its_oxygens_on_Hf": 0.62}}, "Si_O_Si_bridges": 46, "oxygens_on_one_Si": 4, "O_O_bonds": 0}, "structure_from_the_learned_potentials": {"cell_angstrom": [10.5, 10.5, 30.0], "elements": "Si O Si Si Si O O O O Si O O Si O O O O O Si O O Si O O Si Si O Si O Si O O O O Si O O Si O Si O O O Si Si O Si Si Si O Si O O O Si O O O O O O O O Si O O O O O Si O O O Hf Hf Hf Hf Hf Hf O Hf O Hf O O O O O Hf Hf O O O O Hf O O O Hf O O O O O Hf O O O O Hf Hf Hf Hf O O O O O O O O Hf O Hf O O O Hf O O O O Hf O O O O Hf O Hf O O Hf O Sr O O O O O Sr C O O O O C C C O Sr Sr O O", "tags": "11110110001110111110001100100110001001000111100100111100011001000011011112122121111121212221122221111212121121221211221111211221112211222222122211111111111111111111", "positions_angstrom": [[9.305, 8.755, 12.379], [7.086, 10.189, 11.064], [5.865, 9.152, 11.054], [2.262, 7.202, 9.675], [8.864, 7.868, 6.546], [10.276, 1.805, 12.008], [1.583, 5.851, 10.328], [5.533, 2.681, 6.884], [7.373, 4.471, 6.244], [2.384, 2.802, 9.1], [0.417, 8.716, 12.629], [9.16, 3.824, 10.532], [4.731, 4.959, 11.972], [10.433, 10.126, 8.775], [4.572, 9.962, 10.508], [8.614, 1.325, 9.876], [8.978, 8.27, 10.789], [3.275, 1.727, 9.931], [7.96, 7.577, 9.666], [9.747, 3.645, 5.595], [7.304, 3.575, 8.688], [9.928, 2.061, 5.975], [1.627, 6.451, 12.861], [8.959, 10.258, 12.92], [4.35, 5.27, 9.004], [6.373, 3.944, 7.394], [2.328, 8.219, 10.934], [0.784, 9.171, 7.763], [3.167, 4.187, 8.885], [1.802, 5.23, 11.839], [0.528, 4.266, 12.163], [6.188, 0.344, 5.865], [8.029, 0.079, 7.71], [1.421, 7.861, 8.448], [0.008, 3.116, 11.13], [2.064, 2.247, 7.636], [4.922, 0.519, 8.218], [7.285, 1.257, 10.814], [10.311, 8.581, 6.626], [8.949, 4.845, 6.377], [3.718, 6.763, 9.083], [8.466, 7.707, 13.318], [4.394, 6.516, 12.324], [8.51, 4.539, 9.23], [4.632, 0.89, 9.748], [1.906, 10.106, 7.079], [2.13, 1.106, 6.503], [9.014, 1.383, 12.992], [5.07, 1.144, 6.718], [5.334, 5.141, 7.735], [4.574, 7.74, 13.366], [5.616, 8.728, 12.58], [5.872, 1.81, 10.271], [8.061, 5.954, 9.92], [7.746, 10.481, 6.105], [3.649, 1.097, 5.919], [9.071, 6.394, 5.872], [5.15, 4.947, 10.382], [5.868, 4.355, 12.896], [9.815, 1.931, 7.604], [0.899, 1.515, 5.504], [1.989, 2.975, 17.493], [9.45, 4.824, 7.934], [9.256, 0.728, 8.543], [8.181, 7.773, 8.031], [7.981, 8.925, 5.665], [3.163, 4.352, 12.009], [7.681, 1.978, 12.2], [8.751, 1.072, 5.388], [1.863, 8.02, 12.495], [6.43, 7.974, 10.072], [1.014, 2.931, 9.915], [1.952, 10.243, 16.23], [7.023, 9.2, 24.183], [3.371, 5.278, 20.42], [8.773, 6.615, 23.084], [5.271, 1.364, 23.082], [3.408, 4.34, 17.356], [5.271, 6.613, 23.085], [5.281, 6.014, 20.846], [7.177, 5.152, 20.404], [3.619, 5.939, 18.524], [7.325, 7.591, 15.055], [9.051, 4.018, 20.311], [1.77, 10.494, 24.553], [5.313, 9.166, 20.096], [0.026, 5.207, 22.605], [5.045, 3.285, 17.061], [0.022, 9.202, 24.184], [1.771, 6.614, 23.089], [0.019, 10.456, 22.6], [0.001, 1.416, 19.04], [8.714, 3.481, 17.385], [3.52, 10.451, 22.598], [0.022, 3.95, 24.186], [7.023, 2.477, 22.794], [1.77, 2.8, 24.609], [7.252, 5.87, 18.557], [7.085, 10.265, 20.493], [6.658, 3.328, 19.623], [8.728, 6.43, 21.013], [8.773, 8.051, 24.611], [1.28, 7.167, 15.866], [5.271, 10.492, 24.554], [5.276, 1.979, 18.772], [0.023, 7.732, 22.794], [0.025, 5.305, 15.818], [2.265, 5.141, 15.85], [8.77, 10.493, 24.558], [3.534, 10.16, 20.502], [8.773, 1.364, 23.084], [3.522, 9.2, 24.182], [10.489, 10.335, 20.467], [1.772, 8.054, 24.612], [7.654, 5.596, 15.16], [1.807, 6.475, 20.968], [7.024, 10.45, 22.598], [3.521, 7.726, 22.796], [1.714, 9.345, 20.135], [7.152, 0.96, 18.866], [5.312, 7.304, 14.714], [8.569, 2.468, 19.179], [0.021, 2.484, 22.791], [1.894, 2.337, 19.393], [4.002, 1.435, 13.118], [7.023, 7.727, 22.795], [8.769, 5.242, 24.556], [10.493, 5.535, 20.397], [1.499, 4.078, 20.254], [5.27, 1.133, 20.885], [5.272, 2.8, 24.608], [3.518, 5.199, 22.602], [8.795, 5.696, 17.208], [1.799, 1.18, 21.051], [7.019, 5.201, 22.6], [3.521, 2.477, 22.795], [5.27, 5.241, 24.558], [3.52, 3.948, 24.186], [8.773, 2.801, 24.611], [1.769, 1.366, 23.08], [6.454, 0.751, 15.375], [5.272, 8.051, 24.609], [7.022, 3.948, 24.184], [1.772, 5.243, 24.565], [8.207, 5.128, 12.779], [8.709, 1.223, 20.988], [3.104, 8.498, 13.44], [10.239, 5.942, 18.517], [9.033, 2.203, 14.343], [6.277, 9.211, 16.261], [6.731, 3.133, 15.246], [2.617, 9.478, 16.788], [2.026, 2.127, 14.105], [3.292, 8.739, 17.37], [8.812, 9.3, 20.157], [3.804, 3.471, 19.421], [1.186, 5.962, 15.852], [6.016, 10.491, 16.275], [3.017, 1.778, 13.606], [5.26, 0.429, 17.238], [5.547, 7.644, 18.219], [0.204, 2.864, 15.953], [3.431, 0.953, 18.987], [8.294, 7.576, 16.705]]}, "structure_after_r2SCAN": {"cell_angstrom": [10.5, 10.5, 30.0], "elements": "Si O Si Si Si O O O O Si O O Si O O O O O Si O O Si O O Si Si O Si O Si O O O O Si O O Si O Si O O O Si Si O Si Si Si O Si O O O Si O O O O O O O O Si O O O O O Si O O O Hf Hf Hf Hf Hf Hf O Hf O Hf O O O O O Hf Hf O O O O Hf O O O Hf O O O O O Hf O O O O Hf Hf Hf Hf O O O O O O O O Hf O Hf O O O Hf O O O O Hf O O O O Hf O Hf O O Hf O Sr O O O O O Sr C O O O O C C C O Sr Sr O O", "tags": "11110110001110111110001100100110001001000111100100111100011001000011011112122121111121212221122221111212121121221211221111211221112211222222122211111111111111111111", "positions_angstrom": [[9.296, 8.881, 12.299], [7.06, 10.205, 11.087], [5.859, 9.149, 11.087], [2.265, 7.199, 9.658], [8.864, 7.868, 6.546], [10.26, 1.809, 11.936], [1.592, 5.844, 10.293], [5.533, 2.681, 6.884], [7.373, 4.471, 6.244], [2.384, 2.802, 9.1], [0.406, 8.847, 12.529], [9.184, 3.857, 10.522], [4.771, 5.031, 11.963], [10.433, 10.126, 8.775], [4.56, 9.95, 10.53], [8.588, 1.315, 9.859], [8.991, 8.378, 10.707], [3.246, 1.701, 9.925], [7.957, 7.596, 9.665], [9.747, 3.645, 5.595], [7.304, 3.575, 8.688], [9.928, 2.061, 5.975], [1.54, 6.512, 12.76], [8.935, 10.358, 12.934], [4.35, 5.27, 9.004], [6.373, 3.944, 7.394], [2.323, 8.244, 10.886], [0.784, 9.171, 7.763], [3.167, 4.187, 8.885], [1.832, 5.252, 11.81], [0.591, 4.249, 12.141], [6.188, 0.344, 5.865], [8.029, 0.079, 7.71], [1.421, 7.861, 8.448], [0.017, 3.135, 11.098], [2.064, 2.247, 7.636], [4.922, 0.519, 8.218], [7.246, 1.266, 10.775], [10.311, 8.581, 6.626], [8.949, 4.845, 6.377], [3.718, 6.763, 9.083], [8.474, 7.803, 13.191], [4.363, 6.585, 12.294], [8.502, 4.563, 9.24], [4.605, 0.869, 9.748], [1.906, 10.106, 7.079], [2.13, 1.106, 6.503], [8.964, 1.494, 12.913], [5.07, 1.144, 6.718], [5.334, 5.141, 7.735], [4.483, 7.778, 13.378], [5.617, 8.739, 12.638], [5.836, 1.807, 10.231], [8.079, 5.988, 9.899], [7.746, 10.481, 6.105], [3.649, 1.097, 5.919], [9.071, 6.394, 5.872], [5.163, 4.98, 10.37], [5.889, 4.446, 12.895], [9.815, 1.931, 7.604], [0.899, 1.515, 5.504], [1.693, 3.417, 17.168], [9.45, 4.824, 7.934], [9.256, 0.728, 8.543], [8.181, 7.773, 8.031], [7.981, 8.925, 5.665], [3.2, 4.41, 12.016], [7.622, 2.016, 12.129], [8.751, 1.072, 5.388], [1.813, 8.083, 12.433], [6.43, 7.982, 10.104], [1.006, 2.942, 9.879], [1.018, 10.406, 16.266], [6.756, 9.582, 23.776], [3.104, 5.657, 20.032], [8.506, 6.997, 22.678], [5.004, 1.746, 22.675], [3.15, 4.696, 16.951], [5.004, 6.995, 22.679], [5.014, 6.42, 20.432], [6.908, 5.559, 20.014], [3.335, 6.294, 18.12], [7.208, 7.858, 14.827], [8.762, 4.41, 19.963], [1.503, 10.876, 24.146], [5.024, 9.54, 19.675], [-0.241, 5.589, 22.198], [4.748, 3.567, 16.69], [-0.245, 9.584, 23.777], [1.504, 6.996, 22.682], [-0.249, 10.838, 22.193], [-0.258, 1.813, 18.622], [8.419, 3.772, 17.074], [3.253, 10.833, 22.191], [-0.245, 4.332, 23.779], [6.756, 2.859, 22.387], [1.502, 3.182, 24.203], [7.01, 6.264, 18.156], [6.802, 10.599, 20.101], [6.367, 3.719, 19.254], [8.478, 6.829, 20.591], [8.506, 8.433, 24.204], [0.725, 7.248, 15.322], [5.004, 10.874, 24.148], [5.008, 2.324, 18.406], [-0.244, 8.114, 22.387], [-0.183, 5.201, 15.332], [2.064, 5.473, 15.413], [8.503, 10.875, 24.152], [3.243, 10.534, 20.104], [8.506, 1.746, 22.677], [3.255, 9.582, 23.776], [10.222, 10.714, 20.053], [1.504, 8.436, 24.206], [7.5, 5.866, 15.025], [1.547, 6.871, 20.555], [6.757, 10.832, 22.192], [3.254, 8.108, 22.39], [1.43, 9.725, 19.67], [6.864, 1.323, 18.5], [5.14, 7.375, 14.77], [8.256, 2.842, 18.886], [-0.246, 2.866, 22.384], [1.666, 2.75, 19.057], [4.069, 1.611, 13.405], [6.756, 8.109, 22.388], [8.502, 5.624, 24.149], [10.248, 5.899, 20.025], [1.259, 4.439, 19.986], [4.988, 1.501, 20.481], [5.005, 3.182, 24.201], [3.251, 5.581, 22.196], [8.596, 5.963, 16.901], [1.528, 1.521, 20.644], [6.752, 5.583, 22.193], [3.254, 2.859, 22.388], [5.003, 5.623, 24.151], [3.253, 4.33, 23.779], [8.506, 3.183, 24.205], [1.502, 1.748, 22.674], [6.646, 1.011, 15.28], [5.005, 8.433, 24.202], [6.755, 4.33, 23.777], [1.504, 5.625, 24.158], [8.82, 5.203, 13.173], [8.45, 1.582, 20.592], [3.035, 8.564, 13.393], [10.131, 6.177, 18.108], [8.988, 2.493, 14.142], [6.127, 9.452, 15.948], [6.531, 3.418, 15.02], [1.88, 9.685, 16.582], [1.988, 2.131, 14.293], [2.761, 8.994, 16.889], [8.544, 9.687, 19.737], [3.538, 3.843, 19.048], [0.86, 6.042, 15.362], [5.952, 10.753, 16.018], [3.033, 1.874, 13.847], [5.046, 0.675, 16.84], [5.136, 7.96, 17.795], [-0.17, 2.565, 16.061], [3.161, 1.322, 18.575], [8.31, 7.9, 16.356]]}, "run_times": ["melt and quench of 2 cells with the learned potential PET-MAD, 64 runs (164 atoms): 3,120 to 6,365 s each on 4 vCPUs (AMD EPYC, Intel Xeon).", "r²SCAN relaxation, 126 runs (164 atoms): 110 to 1,113 s each on 16 vCPUs (AMD EPYC, Intel Xeon).", "HSE06 single point, 4 runs (164 atoms): 417 to 576 s each on 16 vCPUs (AMD EPYC)."]}